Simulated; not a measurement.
{"formula": "Nd3Ti4O12", "space_group": "Pnma", "property": "effective masses", "method": {"name": "r²SCAN+U without spin–orbit coupling or phonons, as the bare bands' conductivity masses, averaged over each edge's carriers at 300 K", "program": "Our DFT code and BoltzTraP2 26.3.1"}, "notes": ["A carrier's mass is the harmonic mean over directions.", "The distance to the next band is the least at one k-point, among the states within 0.1 eV of the edge.", "Real 4f levels, which are left out, can lie within the gap, and then take the place of a band edge.", "The moments are held in their order, which a real crystal may have lost at 300 K. Another order, even of nearly the same energy, can halve or double a heavy mass.", "Values are capped at 50 mₑ. A heavier mass is only rough, and the interpolation's noise can make it far too light.", "These masses can depend strongly on the U, and with the same U two codes differed by a quarter in one of our tests. Real carriers in such a crystal may hop as small polarons, which are left out.", "Coordinates of k are in the reciprocal axes of the conventional cell.", "The remaining notes are on the crystal's structure and ground state.", "Nd is calculated as trivalent, with its 4f electrons held in the core, so their moment and levels are left out. Its PAW file is pslibrary's, regenerated with an added f projector that was set by agreement with VASP.", "r²SCAN+U can choose the wrong magnetic order, or give one to a crystal that really has none.", "A U can give moments to a compound with one d electron that really has none, as it does the metal SrVO₃, and VO₂, whose ions really pair."], "caution": "Some of these results are doubtful; see the notes after them.", "values": {"electron_mass_mₑ": 2.2, "electron_masses_by_direction_mₑ": {"along b": 1.2, "along c": 3.0, "along a": 5.4}, "electron_density_of_states_mass_mₑ": 2.2, "effective_density_of_conduction_states_at_300_K_per_cm3": 8.1e+19, "conduction_bottom_at": "Γ", "distance_to_the_next_conduction_band_of_its_spin_eV": 0.0, "hole_mass_mₑ": 19, "hole_masses_by_direction_mₑ": {"along c": 8.8, "along a": 23, "along b": "over 50"}, "hole_density_of_states_mass_mₑ": 13, "effective_density_of_valence_states_at_300_K_per_cm3": 1.1e+21, "valence_top_at": "near k = (0, 0.5, 0.43)", "distance_to_the_next_valence_band_of_its_spin_eV": 0.0}, "structure": {"cell": {"a": 22.159, "b": 7.611, "c": 5.446}, "sites": [["Nd", "4c", 0.0277, 0.25, 0.0448], ["Nd", "4c", 0.177, 0.25, 0.5784], ["Nd", "4c", 0.2984, 0.25, 0.0646], ["Ti", "8d", 0.0606, 0.5113, 0.5487], ["Ti", "8d", 0.1772, 0.5011, 0.0644], ["O", "4c", 0.0699, 0.25, 0.4715], ["O", "4c", 0.1931, 0.25, 0.1519], ["O", "4c", 0.3135, 0.25, 0.5047], ["O", "4c", 0.4377, 0.25, 0.1627], ["O", "8d", 0.0127, 0.5381, 0.2511], ["O", "8d", 0.1142, 0.0602, 0.8663], ["O", "8d", 0.1419, 0.5309, 0.381], ["O", "8d", 0.2376, 0.0382, 0.8016]], "relaxed_in": "r²SCAN+U (U = 1.4 eV on Ti)", "starting_structure": "a calculated one from the Materials Project"}, "ground_state": {"method": "r²SCAN+U", "program": "our DFT code", "energy_above_hull_meV_per_atom": 0, "magnetic_order_without_4f_moments": "antiferromagnetic", "kind_of_order_is_decided_in_this_method": false}, "notes_on_the_results": {"notes": ["Holes, whose edge lies at a point near k = (0, 0.5, 0.43): 8.84 mₑ along c, 23.3 along a and 930 along b, with a harmonic mean of 19.1. Their density-of-states mass, with all bands and valleys, is 12.8 mₑ. At the edge's own wavevector, the next band of its spin lies 0.02 eV lower. Among the states within 0.1 eV of the edge, that vertical distance falls to zero.", "The gap of these bands, 0.78 eV, is well under HSE06's, 1.38, but HSE06 can overstate the gaps of such compounds, so either may be the nearer.", "A check of the slopes at some points suggests that the interpolation makes the holes about 7% too light.", "The remaining notes are on the crystal's structure and ground state.", "Learned potentials relaxed some other structures of this formula and put them higher, and DFT didn't calculate them, so one may still be lower.", "The magnetic order is undecided, since the lowest states are too close to rank with confidence.", "The gap depends on the order: in r²SCAN+U and on the same k-points, another state, with a net moment of 0.5 μB per formula unit, has a gap that is 0.09 eV narrower."], "on_the_method": {"known_error": "We have no test on magnets or on bands as narrow as its holes', whose masses depend strongly on the functional and the U, and whose real carriers often hop as small polarons."}}, "run_times": {"this_property": ["Our DFT code, r²SCAN+U single point with band energies, 6 runs (76 atoms, 48 k-points, spin-polarised): from 1.9 min (bands at 24 k-points) to 9.8 min (bands at 320 k-points) on 16 vCPUs, summing to 31 min.", "BoltzTraP2, band interpolation and Boltzmann transport (76 atoms, 18 bands, 228 irreducible k-points): 5 s on 4 vCPUs (AMD EPYC).", "Together these used 8.4 vCPU-hours."]}}